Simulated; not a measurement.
{"formula": "TlPuSn2Cl8", "space_group": "P-1", "property": "magnetic ground state among collinear orders", "method": {"name": "r²SCAN+rVV10", "program": "dft", "known_error": "On compounds of Ce, Yb and the actinides in our tests, it told rightly whether a magnet has a net moment or is an antiferromagnet in 29 of 41, and gave moments to 30 of 43 that have no magnetic order."}, "notes": ["The moments are spins alone, and a site's is that within a sphere whose radius is about 0.4 of its atom's shortest bond.", "The values with spin–orbit coupling rest on a further run, with no atom moved and the spins started along c. All the others leave it out. A small change in an actinide's spin doesn't show that the coupling matters little.", "A partly filled 5f shell has several states in r²SCAN, and a calculation can end in one that is up to 0.1 eV per atom above the lowest, with another gap and another ranking of the magnetic orders.", "The moments on plutonium are the spins alone, without the orbital moment, which opposes the spin and is usually as large or larger. The real moments on plutonium, and their order, may be quite different, or they may vanish. With five 5f electrons plutonium's real moment is about 1 μB at most, and with six it is zero, so a larger spin here doesn't mean a larger real moment.", "r²SCAN puts the filled 5f levels of plutonium too high and the empty ones too low, so the real gap may be much wider than r²SCAN's, as it was by 1.5 to 2 eV in our tests of three dioxides.", "With spin–orbit coupling a gap in r²SCAN+rVV10 is usually too narrow, so it needn't be nearer the real one than the gap without."], "caution": "Some of these results are doubtful; see the notes after them.", "structure": {"cell": {"a": 5.967, "b": 6.646, "c": 9.27, "alpha": 84.18, "beta": 86.71, "gamma": 90.38}, "sites": [["Tl", "1a", 0, 0, 0], ["Pu", "1b", 0, 0, 0.5], ["Sn", "2i", 0.5337, 0.5111, 0.2415], ["Cl", "2i", 0.2274, 0.8308, 0.2812], ["Cl", "2i", 0.2611, 0.3443, 0.4626], ["Cl", "2i", 0.2688, 0.8698, 0.7188], ["Cl", "2i", 0.2516, 0.3887, 0.0763]], "relaxed_in": "r²SCAN+rVV10", "starting_structure": "a calculated one from the Alexandria database"}, "values": {"magnetic_order": "ferromagnetic", "kind_of_order_is_decided_in_this_method": false, "net_moment_μB_per_formula_unit": 5.0, "magnetisation_T": 0.16, "site_moments_μB": {"Pu": 4.71}, "with_spin_orbit": {"sizes_of_spin_moments_μB": {"Pu": 4.55}, "net_spin_moment_μB_per_formula_unit": 4.85}, "without_it_on_the_same_k_points": {"sizes_of_spin_moments_μB": {"Pu": 4.71}, "net_spin_moment_μB_per_formula_unit": 5.0}, "list_of_orders": [{"order": "spins opposed in none of the Pu–Pu pairs at 5.97 Å, all at 6.65 Å and none at 9.27 Å", "energy_meV_per_magnetic_atom": -0.1}, {"order": "parallel spins", "energy_meV_per_magnetic_atom": 0}, {"order": "spins opposed in all of the Pu–Pu pairs at 5.97 Å, all at 6.65 Å and all at 9.27 Å", "energy_meV_per_magnetic_atom": 0.1}, {"order": "spins opposed in all of the Pu–Pu pairs at 5.97 Å, all at 6.65 Å and none at 9.27 Å", "energy_meV_per_magnetic_atom": 0.1}]}, "ground_state": {"method": "r²SCAN+rVV10", "program": "dft", "energy_above_hull_meV_per_atom": 71}, "notes_on_the_results": {"notes": ["By their coarse meshes of k-points, the list's energies can be several meV off.", "The lowest orders that were compared lie within 1 meV per magnetic atom of each other, so in this method the crystal would order only below about 10 K, if at all, unless other pairs of spins couple more strongly.", "The crystal's relaxation moved far from the starting structure.", "The magnetic order is undecided, since the lowest states are too close to rank with confidence. One of them has opposed spins and no net moment, and the values are for another.", "This is the lowest state found from 12 collinear starts. The list's distances and energies, per Pu, are from rougher runs with fewer k-points, on the structure relaxed from parallel spins. With the full k-points, and relaxed only where that promised a gain, the best other state lies 0.4 meV per Pu higher. The gap depends on the order: in r²SCAN+rVV10 and on the same k-points, another state, with opposed spins and no net moment, has a gap that is 0.06 eV wider. The list leaves out further states, from +0.1 up."]}}